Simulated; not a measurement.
{"formula": "BaZnTe2O7", "space_group": "Ama2", "property": "relaxed structure and formation energy", "method": {"name": "r²SCAN", "program": "our DFT code", "known_error": "On oxides and halides in our tests, it missed measured formation enthalpies by 0.07 eV per atom and volumes by 1% on average. Its competing phases and elements may have used one too. Put on one zero, their energies agreed within 0.13 meV per atom in nine of ten, but about one magnetic run in fifty ended in another state."}, "notes": ["A learned potential took the relaxation's first steps, and DFT finished it. No distortion of lower symmetry was looked for, except any that an order of spins or orbitals brings, so the crystal may be unstable against one.", "The values with spin–orbit coupling rest on a further run, with no atom moved. All the others leave it out. In our tests on six compounds, our DFT code and VASP differed by 0.01 eV per atom on average in the coupling's effect on the formation energy.", "The hull is built from a list of measured and predicted phases of these elements, in the same method. Most of those were relaxed by a learned potential and then loosely by DFT, which in a few left the potential's cell as it was.", "A label such as Te1 counts that element's sites, in the structure's order.", "The formation energy is relative to bcc Ba, hcp Zn, trigonal Te and O₂ molecules.", "Our list of phases has no other structure of this formula, so none was compared.", "The gap of an oxide of Zn, Cd, In or tetravalent Sn in r²SCAN is often half the real one."], "structure": {"cell": {"a": 5.56, "b": 15.405, "c": 7.323}, "sites": [["Ba", "4b", 0.25, 0.2105, 0], ["Zn", "4b", 0.25, 0.1152, 0.4838], ["Te", "4b", 0.25, 0.4223, 0.7385], ["Te", "4b", 0.25, 0.4266, 0.2547], ["O", "4a", 0, 0, 0.1287], ["O", "4b", 0.25, 0.3654, 0.4985], ["O", "4b", 0.25, 0.4841, 0.9669], ["O", "8c", 0.006, 0.1443, 0.6894], ["O", "8c", 0.0061, 0.3442, 0.8092]], "relaxed_in": "r²SCAN", "before_relaxation": {"source": "a measured one from the Crystallography Open Database", "space_group": "Ama2", "cell": {"a": 5.55, "b": 15.316, "c": 7.31}, "sites": [["Ba", "4b", 0.25, 0.2099, 0], ["Zn", "4b", 0.25, 0.1156, 0.4826], ["Te", "4b", 0.25, 0.4222, 0.7381], ["Te", "4b", 0.25, 0.4264, 0.2561], ["O", "4a", 0, 0, 0.1271], ["O", "4b", 0.25, 0.3647, 0.4971], ["O", "4b", 0.25, 0.4832, 0.9656], ["O", "8c", 0.0066, 0.1437, 0.6906], ["O", "8c", 0.0072, 0.3443, 0.8073]]}}, "values": {"formation_energy_eV_per_atom": -1.698, "energy_above_hull_meV_per_atom": 0, "cohesive_energy_eV_per_atom": 4.24, "band_gap_eV": 2.44, "gap_is_direct": false, "least_direct_gap_eV": 2.47, "density_g_per_cm3": 6.03, "volume_Å3_per_atom": 14.26, "magnetic_order": "none", "formation_energy_with_spin_orbit_eV_per_atom": -1.687, "band_gap_with_spin_orbit_eV": 2.44, "least_direct_gap_with_spin_orbit_eV": 2.47, "dimensions_of_bonding": 3, "is_polar": true, "nearest_neighbours_Å": {"Te–O": 1.86, "Zn–O": 2.01, "Ba–O": 2.8}, "neighbours": {"Ba": "10 O at 2.80 to 3.02 Å [2 more O at 3.65 Å]", "Zn": "5 O (2 at 2.01, 1 at 2.02 and 2 at 2.08 Å) [ZnO₅ square pyramid]", "Te1": "6 O at 1.89 to 2.00 Å [TeO₆ octahedron, angles 85 to 94°]", "Te2": "4 O (2 at 1.86, 1 at 2.02 and 1 at 2.29 Å)", "O1": "2 Te at 2.00 Å (133° apart)", "O2": "2 Te at 1.96 and 2.02 Å (126° apart) and 2 Ba at 3.02 Å", "O3": "2 Te at 1.92 and 2.29 Å and 1 Zn at 2.02 Å", "O4 and O5": "1 Te at 1.86 to 1.89 Å, 1 Zn at 2.01 to 2.08 Å (Te–O–Zn 119 to 124°) and 2 Ba at 2.80 to 2.99 Å"}, "shortest_distances_of_other_pairs_Å": {"Ba–Zn": 3.84}, "lowest_mixture_of_other_formulas": [{"formula": "BaTe2O6", "space_group": "Cmcm", "share_of_atoms": 0.455, "formation_energy_eV_per_atom": -1.68, "structure_is_from": "the Materials Project"}, {"formula": "Zn3TeO6", "space_group": "C2/c", "share_of_atoms": 0.303, "formation_energy_eV_per_atom": -1.472, "structure_is_by_analogy": true}, {"formula": "Ba3Te4O11", "space_group": "P-1", "share_of_atoms": 0.182, "formation_energy_eV_per_atom": -1.95, "structure_is_from": "the Materials Project"}, {"formula": "BaTeO4", "space_group": "Pbcn", "share_of_atoms": 0.061, "formation_energy_eV_per_atom": -1.948, "structure_is_from": "the Materials Project"}], "energy_above_that_mixture_meV_per_atom": -16}, "measured": ["Measured at an unlisted temperature: a = 5.550 Å, b = 15.316 Å and c = 7.310 Å (Yeon et al., Inorganic Chemistry, 2012; COD 4328448). The relaxed volume is 0.9% larger. In the measured cell, the relaxed fractional coordinates put every atom within 0.02 Å of its measured place.", "Measured: volume 14.12 Å³/atom (296 K, diffraction)."], "notes_on_the_results": {"notes": ["Through its 10 O, Ba shares edges with 4 Ba, 4 Zn and 6 Te, and corners with 2 Ba. Through its 5 O, Zn shares edges with 4 Ba, and corners with 6 Te. Through its 6 O, Te1 shares edges with 3 Ba, and corners with 3 Zn and 4 Te (Te–O–Te 126 to 133°). Through its 4 O, Te2 shares edges with 3 Ba, and corners with 3 Zn and 2 Te (Te–O–Te 126 to 128°).", "The relaxed crystal is itself among the listed phases, one from the Materials Project, and the Materials Project or the COD lists a sample in its space group.", "No moments survive from a start with parallel spins.", "The band gap is indirect, from a point near k = (0, 0, 0.55) to a point near k = (0, 0, 0.34). At their nearest, the two edges' k-points lie 0.18 Å⁻¹ apart. The least direct gap lies at the zone-boundary point k = (0, 0.5, 0.5). Here k is in the reciprocal axes of the conventional cell."]}, "run_times": {"relaxation_and_ground_state": ["Our DFT code, r²SCAN single point, 3 runs (22 atoms): from 8 s (24 k-points) to 36 s (120 k-points) on 4 vCPUs (AMD EPYC), summing to 69 s.", "Our DFT code, r²SCAN relaxation (22 atoms, 36 k-points, 6 steps): 14 s on 16 vCPUs (AMD EPYC).", "Our DFT code, r²SCAN single point with band energies (22 atoms, 36 k-points, bands at 53 k-points): 15 s on 16 vCPUs (AMD EPYC).", "Our DFT code, r²SCAN single point with band energies, 2 runs (22 atoms, 36 k-points): 22 s (bands at 10 k-points) and 27 s (bands at 21 k-points) on 4 vCPUs (AMD EPYC).", "Our DFT code, r²SCAN+SOC single point with band energies (22 atoms, 24 k-points, bands at 10 k-points): 22 s on 16 vCPUs (AMD EPYC).", "Together these used 21 vCPU-minutes."]}}